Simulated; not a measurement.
{"formula": "In2Sn3S7", "space_group": "P2_1/m", "property": "refractive index and optical absorption", "method": {"name": "r²SCAN by independent particles, moved to HSE06's gap, without excitons, local fields, phonons or spin–orbit coupling", "program": "dft", "known_error": "In our tests on 54 crystals with direct gaps over 1.2 eV, it missed the refractive index measured below the gap by 3% on average, while Abbe numbers were about a quarter too high, and absorption near the edge was often only half the measured."}, "notes": ["The onsets share the error of HSE06's gap. In our tests on 150 semiconductors to which it gave 1 to 4 eV, HSE06 missed the measured gap by 0.3 eV on average, and was up to about 1 eV too narrow in ionic ones."], "caution": "Some of these results are doubtful; see the notes after them.", "structure": {"cell": {"a": 11.529, "b": 3.791, "c": 13.237, "beta": 105.67}, "sites": [["In", "2e", 0.0193, 0.25, 0.1247], ["In", "2e", 0.9717, 0.25, 0.6095], ["Sn", "2e", 0.302, 0.25, -0.0152], ["Sn", "2e", 0.3414, 0.25, 0.7202], ["Sn", "2e", 0.3894, 0.25, 0.389], ["S", "2e", 0.1053, 0.25, 0.8191], ["S", "2e", 0.1555, 0.25, 0.3275], ["S", "2e", 0.5892, 0.25, 0.734], ["S", "2e", 0.6037, 0.25, 0.1266], ["S", "2e", 0.6195, 0.25, 0.475], ["S", "2e", 0.8603, 0.25, 0.9394], ["S", "2e", 0.8833, 0.25, 0.4104]], "relaxed_in": "r²SCAN", "starting_structure": "a calculated one from the Materials Project"}, "values": {"refractive_index_at_long_wavelengths": 3.13, "electronic_permittivity": 9.79, "refractive_index_at_589_nm": 3.47, "refractive_index_at_589_nm_by_polarisation": {"at 33° from c": 3.2, "along b": 3.43, "at 17° from a": 3.75}, "birefringence_at_long_wavelengths": 0.241, "birefringence_at_589_nm": 0.553, "abbe_number": null, "onset_of_direct_absorption_at_1_per_μm_eV": 1.17, "onset_above_band_gap_eV": 0.15, "onset_of_direct_absorption_at_10_per_μm_eV": 2.09, "direct_absorption_at_589_nm_per_μm": 11, "efficiency_of_an_ideal_solar_cell_0.5_μm_thick_by_direct_absorption_percent": 27.9}, "ground_state": {"method": "r²SCAN", "program": "dft", "energy_above_hull_meV_per_atom": 41, "magnetic_order": "none"}, "notes_on_the_results": {"notes": ["Every transition is moved up by 0.31 eV, which makes the least direct gap 1.03 eV, as in HSE06. That is also its band gap.", "The transition across r²SCAN's least direct gap, at Γ, is forbidden or nearly so: its Kane energy 2|p|²/m is under 0.01 eV. The first transition at that point whose mean Kane energy is 1 eV or more lies 1.44 eV higher.", "Some polarisation reaches 1 per μm at 1.09 eV, and at 1.53 eV all of them do, a spread of 0.45 eV. The first polarisation lies at 15° from c and the last at 26° from a, 85° apart.", "Up to 8 eV, the mean ε₂, smoothed, has a peak of 13 at 4.9 eV.", "Light of 589 nm lies above the direct gap, so the index there is the real part of a complex one, which we haven't tested and which can change fast with the wavelength. The mean index rises by 0.2696 from 656 to 486 nm, for an Abbe number of 9.1, which doesn't count, since the crystal absorbs at or near those wavelengths.", "Sunlight (AM1.5G) offers 47.0 mA/cm² above the band gap of 1.02 eV, of which a film 500 nm thick on a mirror, with no reflection at its front, absorbs 41.6. With only the radiative loss of a perfect absorber with that gap, a film's efficiency would be 27.9%.", "The remaining notes are on the crystal's structure and ground state.", "At its size, the gap in r²SCAN is typically 20 to 40% too narrow, by our tests, and can be under half the real one."]}, "run_times": {"this_property": ["HSE06 single point with band energies (24 atoms, 36 k-points, bands at 3 k-points): 42 s on 32 vCPUs (AMD EPYC).", "r²SCAN single point with independent-particle optics, 2 runs (24 atoms, 60 k-points): 18 s (1 k-point for the optics, 35 empty bands) and 16 min (103 empty bands) on 16 vCPUs (AMD EPYC).", "Together these used 4.6 vCPU-hours."]}}